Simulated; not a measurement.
{"formula": "AgCuZrSe3", "space_group": "P2_1/m", "property": "effective masses", "method": {"name": "r²SCAN without spin–orbit coupling or phonons, as the bare bands' conductivity masses, averaged over each edge's carriers at 300 K", "program": "The DFT code and BoltzTraP2 26.3.1"}, "notes": ["A carrier's mass is the harmonic mean over directions.", "The distance to the next band is the least at one k-point, among the states within 0.1 eV of the edge.", "Coordinates of k are in the reciprocal axes of the conventional cell.", "The remaining notes are on the crystal's structure and ground state.", "r²SCAN puts Cu's and Ag's filled d levels too high, so such a compound's gap is typically 0.6 to 1.1 eV too narrow, and can close."], "caution": "Some of these results are doubtful; see the notes after them.", "structure": {"cell": {"a": 7.7, "b": 3.835, "c": 9.183, "beta": 104.47}, "sites": [["Ag", "2e", 0.1505, 0.25, 0.1634], ["Cu", "2e", 0.4191, 0.25, 0.9057], ["Zr", "2e", 0.8058, 0.25, 0.3268], ["Se", "2e", 0.4192, 0.25, 0.647], ["Se", "2e", 0.751, 0.25, 0.0264], ["Se", "2e", 0.9247, 0.25, 0.6427]], "relaxed_in": "r²SCAN", "starting_structure": "a calculated one from the Open Quantum Materials Database"}, "values": {"electron_mass_mₑ": 0.73, "electron_masses_by_direction_mₑ": {"along b": 0.41, "at 6° from the normal to the bc plane": 0.7, "at 6° from c": 4.1}, "electron_density_of_states_mass_mₑ": 0.93, "effective_density_of_conduction_states_at_300_K_per_cm3": 2.3e+19, "conduction_bottom_at": "zone-boundary point k = (0, 0, 0.5)", "distance_to_the_next_conduction_band_eV": 0.18, "hole_mass_mₑ": 0.46, "hole_masses_by_direction_mₑ": {"along b": 0.22, "at 4° from c": 0.6, "at 4° from the normal to the bc plane": 4.7}, "hole_density_of_states_mass_mₑ": 0.88, "effective_density_of_valence_states_at_300_K_per_cm3": 2.1e+19, "valence_top_at": "zone-boundary point k = (0.5, 0, −0.5)", "distance_to_the_next_valence_band_eV": 0.28}, "ground_state": {"method": "r²SCAN", "program": "dft", "energy_above_hull_meV_per_atom": 24, "magnetic_order": "none"}, "notes_on_the_results": {"notes": ["The gap of these bands, 0.43 eV, is well under HSE06's with spin–orbit coupling, 0.88, so a light band's mass is probably too light."], "on_the_method": {"known_error": "These bands' gap is far from HSE06's, which our tests don't cover, and a light band's mass can then be off by a factor of two or more."}}, "run_times": {"this_property": ["r²SCAN single point with band energies, 6 runs (12 atoms, 84 k-points): from 10 s (bands at 59 k-points) to 21 s (bands at 320 k-points) on 16 vCPUs (AMD EPYC), summing to 96 s.", "BoltzTraP2, band interpolation and Boltzmann transport (12 atoms, 4 bands, 752 irreducible k-points): 22 s on 4 vCPUs (Intel Xeon).", "Together these used 27 vCPU-minutes."]}}